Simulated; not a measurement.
{"formula": "Y2Pt2Cu", "space_group": "Immm", "property": "plasma frequency and Fermi velocity", "method": {"name": "r²SCAN", "program": "The DFT code and BoltzTraP2 26.3.1", "known_error": "In our tests on 28 metals, its plasma frequencies missed the measured ones by 13% in the median and were mostly too high, most of all in the magnets Fe and FeSn, at 1.7 and 2.6 times the measured."}, "notes": ["BoltzTraP2 interpolated the bands from 911 irreducible k-points. The sums over the Fermi surface are at 300 K, without spin–orbit coupling. The plasma frequency is Drude's, unscreened. All electrons are taken to have one mean free path λ, which isn't calculated. Correlations that make electrons heavier are left out."], "values": {"plasma_frequency_eV": 3.46, "rms_fermi_velocity_1e5_m_per_s": 4.53, "resistivity_times_mean_free_path_1e-16_ohm_m2": 20.7, "lowest_plasma_frequency_eV": 2.41, "highest_plasma_frequency_eV": 4.73, "resistivity_times_mean_free_path_along_best_axis_1e-16_ohm_m2": 12.4, "resistivity_times_mean_free_path_along_worst_axis_1e-16_ohm_m2": 35.9}, "structure": {"cell": {"a": 4.268, "b": 5.699, "c": 8.254}, "sites": [["Y", "4i", 0, 0, 0.3008], ["Pt", "4g", 0, 0.2595, 0], ["Cu", "2b", 0, 0.5, 0.5]], "relaxed_in": "r²SCAN", "starting_structure": "a calculated one from the Alexandria database"}, "ground_state": {"method": "r²SCAN", "program": "dft", "energy_above_hull_meV_per_atom": 61, "magnetic_order": "none"}, "notes_on_the_results": {"notes": ["The plasma frequency is 4.73 eV along a, 2.77 along b and 2.41 along c, with a root mean square of 3.46. On their own k-mesh, these sums have 0.45 states per eV and atom at the Fermi level.", "The resistivity times λ is 12.4 × 10⁻¹⁶ Ω m² along a, 27.3 along b and 35.9 along c, with a harmonic mean of 20.7."]}, "run_times": {"this_property": ["r²SCAN single point with band energies, 4 runs (5 atoms, 576 k-points): from 18 s to 28 s (both of those: bands at 320 k-points) on 4 vCPUs, summing to 91 s.", "r²SCAN single point with band energies (5 atoms, 576 k-points, bands at 911 k-points): 12 s on 16 vCPUs (AMD EPYC).", "BoltzTraP2, band interpolation and Boltzmann transport, 3 runs (5 atoms, 5 bands): from 5 s (136 irreducible k-points) to 8 s (911 irreducible k-points) on 4 vCPUs (AMD EPYC), summing to 18 s.", "Together these used 10 vCPU-minutes."]}}